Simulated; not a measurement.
{"formula": "Sr2CuO2IBr", "space_group": "I4mm", "property": "orbital make-up of the electronic states", "method": {"name": "r²SCAN+U+rVV10 (U = 3 eV on Cu), with Löwdin's projections of the states", "program": "our DFT code", "known_error": "In our tests on eleven compounds of Cr to Ni, VASP's U, which acts on other orbitals than our DFT code's, gave the d states 1 to 9 points more of the valence edge, in one made the lowest empty state another band's, and moved the d states' centre up by up to 0.4 eV and the anion's p down by up to 0.6 in the five where those were compared, while another choice of orbitals often changes a share by 10 to 60% of itself."}, "notes": ["Our DFT code projects the states on free atoms' orbitals, made orthogonal by Löwdin's method, and our own script averages over energy, so counts and shares are approximate.", "A shell's centre is the mean energy of the middle 80% of its filled states, over all its element's atoms, and its marks are the means around their 10% and 90% points. Its count includes its share of the bonds, so a formally empty shell has one too.", "What a shell has below the lowest energy that is counted, as in the 2s bands of N, O and F, is left out, so its count can be short.", "Energies are from the valence-band top, and states are counted down to −12 eV. A shell may have gaps between its marks, so its centre is a mean and needn't be a level. Weight in a distant band can pull a mark far out, and the centre too.", "The U lowers the filled states of the shell that it acts on and raises the empty ones, so these figures depend on its size.", "The shares of the highest filled and the lowest empty state are means over any states that are degenerate with them. Those within 0.3 eV can differ, since a flatter band nearby can outweigh that state.", "The rest of the states lies in shells that aren't named, such as most elements' outer s, or in no orbital, as between the atoms. Most metals' empty p shells aren't projected on, so their neighbours' counts and shares take in part of that weight.", "The empty d shell of Sr is projected on for the shares, and not for the counts.", "The d shell of Sr is wide enough to take in part of the neighbours' states, so its weight in the filled states can be too high.", "These states are calculated without spin–orbit coupling, which would split Br 4p and I 5p.", "The remaining notes are on the crystal's structure and ground state.", "In our tests on ten oxides and oxychlorides of divalent Cu, the gap in r²SCAN with a U missed measured ones by 0.4 eV on average, and was from 1.0 too narrow to 0.4 too wide.", "With spin–orbit coupling a gap in r²SCAN+U+rVV10 is usually too narrow, so it needn't be nearer the real one than the gap without.", "r²SCAN+U+rVV10 can choose the wrong magnetic order, or give one to a crystal that really has none."], "caution": "The crystal's structure or ground state is in some doubt; see the notes after the results.", "structure": {"cell": {"a": 4.004, "c": 18.53}, "sites": [["Sr", "2a", 0, 0, 0], ["Sr", "2a", 0, 0, 0.1781], ["Cu", "2a", 0, 0, 0.588], ["O", "4b", 0, 0.5, 0.0878], ["I", "2a", 0, 0, 0.4049], ["Br", "2a", 0, 0, 0.751]], "relaxed_in": "r²SCAN+U+rVV10 (U = 3 eV on Cu)", "starting_structure": "a calculated one from the Open Quantum Materials Database"}, "values": {"filled_shells": {"Cu 3d": {"electrons_per_atom": 9.3, "centre_eV": -3.6, "lower_mark_eV": -5.0, "upper_mark_eV": -1.3}, "O 2p": {"electrons_per_atom": 5.3, "centre_eV": -2.08, "lower_mark_eV": -4.7, "upper_mark_eV": -0.7}, "I 5p": {"electrons_per_atom": 5.7, "centre_eV": -1.3, "lower_mark_eV": -2.7, "upper_mark_eV": -0.3}, "Br 4p": {"electrons_per_atom": 5.7, "centre_eV": -2.16, "lower_mark_eV": -3.2, "upper_mark_eV": -1.0}}, "shares_within_0.3_eV_of_the_valence_band_top_percent": {"I 5p": 59, "O 2p": 27, "Cu 3d": 6, "Sr 4d": 4, "Br 4p": 2, "the rest": 2}, "shares_within_0.3_eV_of_the_conduction_band_bottom_percent": {"Cu 3d": 65, "O 2p": 18, "Br 4p": 2, "Sr 4d": 1, "I 5p": 1, "the rest": 13}, "shares_of_the_highest_filled_state_percent": {"O 2p": 79, "Cu 3d": 16, "I 5p": 1, "Br 4p": 1, "the rest": 3}, "shares_of_the_lowest_empty_state_percent": {"Cu 3d": 67, "O 2p": 12, "Br 4p": 2, "I 5p": 2, "Sr 4d": 2, "the rest": 15}}, "ground_state": {"method": "r²SCAN+U+rVV10", "program": "our DFT code", "energy_above_hull_meV_per_atom": 3, "magnetic_order": "antiferromagnetic"}, "notes_on_the_results": {"notes": ["The remaining notes are on the crystal's structure and ground state.", "The electrons with a U may settle in several states, and this is the lowest that a search found in this cell."]}, "run_times": {"this_property": ["Our DFT code, r²SCAN+U+rVV10 single point with density of states, 2 runs (14 atoms, 5×5×5 k-mesh, 10×10×10 k-mesh for the density of states, spin-polarised): 45 to 69 s each on 16 vCPUs (AMD EPYC).", "Of these, the runs added for the analysis of the shells (methods run: r²SCAN+U+rVV10) used 12 vCPU-minutes.", "Of these, the runs added for the analysis of the band edges (methods run: r²SCAN+U+rVV10) used 18 vCPU-minutes.", "A calculation may also rest on runs that weren't added for it."]}}